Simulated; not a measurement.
{"formula": "CsAuO", "space_group": "I4/mmm", "property": "Bader charges", "method": {"name": "r²SCAN+rVV10, with Bader's analysis of the density", "program": "our DFT code", "known_error": "In our tests on over 100 crystals, our DFT code's and VASP's mean charges of an element differed by 0.01 e in the median, and by about 0.3 e at most, in perchlorates, where our DFT code's match a calculation with all the electrons."}, "notes": ["A Bader charge is not an oxidation state: in a salt it's usually smaller, and in an alloy it also counts how the atoms share the space.", "Our own script averages the atoms' charges, and gives any maximum of the density on a bond between two like atoms of a non-metal or metalloid to those atoms.", "The values leave out spin–orbit coupling.", "The remaining notes are on the crystal's structure and ground state.", "In our tests on compounds of Rh, Ir, Pd, Pt or Au with oxygen or a halogen, the gap in r²SCAN+rVV10 was typically 30 to 50% narrower than HSE06's, which may itself be too wide."], "caution": "The crystal's structure or ground state is in some doubt; see the notes after the results.", "values": {"mean_charges_e": {"Cs": 0.82, "Au": 0.23, "O": -1.05}, "mean_basin_volumes_Å3": {"Cs": 34.6, "Au": 28.8, "O": 13.7}}, "structure": {"cell": {"a": 10.092, "c": 6.137}, "sites": [["Cs", "8i", 0.2981, 0, 0], ["Au", "8h", 0.3532, 0.3532, 0], ["O", "8j", 0.2163, 0.5, 0]], "relaxed_in": "r²SCAN+rVV10", "starting_structure": "a calculated one from the Materials Project"}, "ground_state": {"method": "r²SCAN+rVV10", "program": "our DFT code", "energy_above_hull_meV_per_atom": 0, "magnetic_order": "none"}, "notes_on_the_results": {"notes": ["The remaining notes are on the crystal's structure and ground state.", "Learned potentials relaxed some other structures of this formula and put them higher, and DFT didn't calculate them, so one may still be lower."]}, "run_times": {"this_property": ["Our DFT code, r²SCAN+rVV10 single point with Bader charges (12 atoms, 160 k-points): 33 s on 4 vCPUs (AMD EPYC)."]}}